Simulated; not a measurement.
{"formula": "Cs2HfIBr5", "space_group": "I4mm", "property": "effective masses", "method": {"name": "r²SCAN+rVV10 without spin–orbit coupling or phonons, as the bare bands' conductivity masses, averaged over each edge's carriers at 300 K", "program": "The DFT code and BoltzTraP2 26.3.1", "known_error": "In our tests against HSE06 with spin–orbit coupling, r²SCAN's mean masses were 8% off for the electrons of 12 semiconductors and 13% off for the holes of nine, which were mostly too light."}, "notes": ["A carrier's mass is the harmonic mean over directions.", "The distance to the next band is the least at one k-point, among the states within 0.1 eV of the edge.", "Spin–orbit coupling on its heavy atoms can change the masses markedly.", "Spin–orbit coupling splits a degenerate valence top, and can make the holes' density-of-states mass lighter.", "Coordinates of k are in the reciprocal axes of the conventional cell.", "The remaining notes are on the crystal's structure and ground state.", "The gap of a halide in r²SCAN+rVV10 is typically 25 to 35% too narrow, by our tests.", "With spin–orbit coupling a gap in r²SCAN+rVV10 is usually too narrow, so it needn't be nearer the real one than the gap without."], "caution": "Some of these results are doubtful; see the notes after them.", "structure": {"cell": {"a": 7.741, "c": 10.916}, "sites": [["Cs", "4b", 0, 0.5, 0], ["Hf", "2a", 0, 0, 0.2472], ["I", "2a", 0, 0, 0.5091], ["Br", "2a", 0, 0, 0.0084], ["Br", "8c", 0.2384, 0.2384, 0.2513]], "relaxed_in": "r²SCAN+rVV10", "starting_structure": "a calculated one from the Alexandria database"}, "values": {"electron_mass_mₑ": 1.6, "electron_masses_by_direction_mₑ": {"in the ab plane": 2.1, "along c": 1.0}, "electron_density_of_states_mass_mₑ": 5.0, "effective_density_of_conduction_states_at_300_K_per_cm3": 2.8e+20, "conduction_bottom_at": "zone-boundary point k = (0.5, 0.5, 0)", "distance_to_the_next_conduction_band_eV": 0.0, "hole_mass_mₑ": 1.2, "hole_masses_by_direction_mₑ": {"in the ab plane": 1.7, "along c": 0.77}, "hole_density_of_states_mass_mₑ": 2.3, "effective_density_of_valence_states_at_300_K_per_cm3": 8.8e+19, "valence_top_at": "Γ", "distance_to_the_next_valence_band_eV": 0.0}, "ground_state": {"method": "r²SCAN+rVV10", "program": "dft", "energy_above_hull_meV_per_atom": 7, "magnetic_order": "none"}, "notes_on_the_results": {"notes": ["Two bands meet at the valence top, to within 5 meV.", "With spin–orbit coupling the conduction bottom is at Γ, so the electrons' masses may differ from these."]}, "run_times": {"this_property": ["r²SCAN+rVV10 single point with band energies (9 atoms, 3×3×3 k-mesh, bands at 27 k-points): 15 s on 4 vCPUs (AMD EPYC).", "r²SCAN+rVV10 single point with band energies, 4 runs (9 atoms, 3×3×3 k-mesh): from 15 s (bands at 257 k-points) to 26 s (bands at 320 k-points) on 16 vCPUs, summing to 89 s.", "BoltzTraP2, band interpolation and Boltzmann transport (9 atoms, 6 bands, 407 irreducible k-points): 4 s on 4 vCPUs (Intel Xeon).", "Together these used 25 vCPU-minutes."]}}